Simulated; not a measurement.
{"formula": "NbVPt14", "space_group": "P4/mmm", "property": "magnetic ground state among collinear orders", "method": {"name": "r²SCAN", "program": "dft", "known_error": "On metals of V to Ni other than oxides and halides in our tests, it told rightly whether a magnet has a net moment or is an antiferromagnet in 82 of 96, made strong magnets' net moments 14% too large on average, and gave moments to 13 of 22 that have no magnetic order. Its competing phases and elements may have used any of our builds. Put on one zero, their energies agreed within 0.13 meV per atom in nine of ten, but about one magnetic run in fifty ended in another state."}, "notes": ["The moments are spins alone, and a site's is that within a sphere whose radius is about 0.4 of its atom's shortest bond.", "A label such as Pt4 counts that element's sites, in the structure's order.", "The values with spin–orbit coupling rest on a further run, with no atom moved and the spins started along c. All the others leave it out.", "Plain r²SCAN's moments in the antiferromagnetic metals that we tested were about right where the measured ones are large, but 1 to 2 μB too high where those are about 2 μB or less. Plain r²SCAN also gives moments, small or large, to many metals that have no magnetic order."], "caution": "Some of these results are doubtful; see the notes after them.", "structure": {"cell": {"a": 5.546, "c": 7.93}, "sites": [["Nb", "1a", 0, 0, 0], ["V", "1c", 0.5, 0.5, 0], ["Pt", "1b", 0, 0, 0.5], ["Pt", "1d", 0.5, 0.5, 0.5], ["Pt", "2e", 0, 0.5, 0.5], ["Pt", "2f", 0, 0.5, 0], ["Pt", "8r", 0.2514, 0.2514, 0.2414]], "relaxed_in": "r²SCAN", "starting_structure": "a calculated one from the Alexandria database"}, "values": {"magnetic_order": "antiferromagnetic", "kind_of_order_is_decided_in_this_method": true, "net_moment_μB_per_formula_unit": 0.0, "site_moments_μB": {"V": [1.36, -1.36], "Pt4": [0.03, -0.03]}, "with_spin_orbit": {"sizes_of_spin_moments_μB": {"V": 1.4}}, "without_it_on_the_same_k_points": {"sizes_of_spin_moments_μB": {"V": 1.4}}, "list_of_orders": [{"order": "the ground state's order (spins opposed in none of the V–V pairs at 5.55 Å and all at 7.90 Å)", "energy_meV_per_magnetic_atom": -4.7}, {"order": "parallel spins", "energy_meV_per_magnetic_atom": 0}, {"order": "spins opposed in 1/4 of the V–V pairs at 5.55 Å and none at 7.90 Å", "energy_meV_per_magnetic_atom": 16.7}, {"order": "spins opposed in half of the V–V pairs at 5.55 Å and all at 7.90 Å", "energy_meV_per_magnetic_atom": 18.2}, {"order": "spins opposed in all of the V–V pairs at 5.55 Å and all at 7.90 Å (1.0 μB on V)", "energy_meV_per_magnetic_atom": 31}]}, "ground_state": {"method": "r²SCAN", "program": "dft", "energy_above_hull_meV_per_atom": 34}, "notes_on_the_results": {"notes": ["By their coarse meshes of k-points, the list's energies can be several meV off.", "Spins are parallel out to 7.84 Å, and opposed in all of the V–V pairs at 7.93 Å and in all at 9.68 Å. The spins form alternating (001) layers, 7.9 Å apart.", "This is the lowest state found from eight collinear starts. The list's distances and energies, per V, are from rougher runs with fewer k-points, on the structure relaxed from parallel spins. With the two compared states relaxed and with the full k-points, this state lies 7.4 meV per V below parallel spins. The list leaves out further states, from +18.3 up."]}}